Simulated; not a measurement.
{"formula": "CsRb4CuSb2", "space_group": "R-3m", "property": "spin–orbit splittings at the band edges", "method": {"name": "r²SCAN with spin–orbit coupling", "program": "dft", "known_error": "In our tests on 11 semiconductors with no atom heavier than tellurium, r²SCAN's split-off energies were typically 5% under the measured ones (in Carrier and Wei, arXiv:cond-mat/0403409), while its gaps are usually too narrow, and its spin splittings have had only one test against measurement (Sakano et al., arXiv:1205.3005)."}, "notes": ["The bands, and so the gap, were made self-consistent with spin–orbit coupling, with no atom moved.", "The crystal has an inversion, which with time reversal keeps every level twofold, so no band's spins are split.", "Coordinates of k are in the reciprocal axes of the conventional cell.", "The remaining notes are on the crystal's structure and ground state.", "The gap in r²SCAN+rVV10 is typically 20 to 30% too narrow, by our tests."], "structure": {"cell": {"a": 6.162, "c": 28.793}, "sites": [["Cs", "3a", 0, 0, 0], ["Rb", "6c", 0, 0, 0.14], ["Rb", "6c", 0, 0, 0.2834], ["Cu", "3b", 0, 0, 0.5], ["Sb", "6c", 0, 0, 0.4141]], "relaxed_in": "r²SCAN+rVV10", "starting_structure": "a calculated one from the Open Quantum Materials Database"}, "values": {"r²SCAN_gap_without_the_coupling_eV": 1.36, "r²SCAN_gap_with_the_coupling_eV": 1.27, "valence_top_at": "zone-boundary point k = (0, 0, 1.5)", "conduction_bottom_at": "Γ", "valence_spin_splitting_meV": 0, "valence_spin_splitting_coefficient_α_eV_Å": 0, "conduction_spin_splitting_meV": 0, "conduction_spin_splitting_coefficient_α_eV_Å": 0}, "ground_state": {"method": "r²SCAN+rVV10", "program": "dft", "energy_above_hull_meV_per_atom": 5, "magnetic_order": "none"}, "notes_on_the_results": {"notes": ["Without the coupling, neither edge is a threefold level that lies clear of the other bands, so no split-off energy is given."]}, "run_times": {"this_property": ["r²SCAN single point, 2 runs (8 atoms): 4 s (32 k-points) and 8 s (196 k-points) on 4 vCPUs (AMD EPYC).", "r²SCAN single point with band energies, 2 runs (8 atoms, 32 k-points): 6 s (bands at 20 k-points) and 8 s (bands at 40 k-points) on 4 vCPUs (AMD EPYC).", "r²SCAN+SOC single point with band energies (8 atoms, 32 k-points, with a search for the band edges over many further k-points): 10 s on 16 vCPUs (Intel Xeon).", "Together these used 4.4 vCPU-minutes."]}}